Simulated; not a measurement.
{"formula": "C8H7CdFO6", "space_group": "P-1", "property": "electric field gradients and quadrupole couplings", "method": {"name": "r²SCAN+rVV10", "program": "dft", "known_error": "In our tests on 74 crystals, 83 quadrupole couplings of various elements lay typically 10% from the measured ones, and within 25% four times in five, though small ones can be far off."}, "notes": ["The gradients are for atoms at rest. Vzz is the tensor's principal value of largest size. A coupling is the size of eQVzz/h, for the isotope's tabulated quadrupole moment Q (Stone, IAEA, INDC(NDS)-0833, 2021). A site's number counts its element's sites in the structure's order.", "Our tests had no ²H. Where water or a CH₃, NH₃ or NH₄ group turns, a measured coupling is an average, and can be far smaller.", "The remaining notes are on the crystal's structure and ground state.", "The gap in r²SCAN+rVV10 is typically 20 to 30% too narrow, by our tests."], "caution": "Some of these results are doubtful; see the notes after them.", "values": {"sites": {"Cd": {"Vzz_1e21_V_per_m2": 6.76, "asymmetry": 0.81}, "H1": {"Vzz_1e21_V_per_m2": 3.38, "asymmetry": 0.11, "isotope": "2H", "quadrupole_coupling_size_MHz": 0.233, "highest_NQR_line_MHz": 0.181}, "H2": {"Vzz_1e21_V_per_m2": 4.18, "asymmetry": 0.11, "isotope": "2H", "quadrupole_coupling_size_MHz": 0.289, "highest_NQR_line_MHz": 0.224}, "H3": {"Vzz_1e21_V_per_m2": 2.88, "asymmetry": 0.05, "isotope": "2H", "quadrupole_coupling_size_MHz": 0.199, "highest_NQR_line_MHz": 0.151}, "H4": {"Vzz_1e21_V_per_m2": 2.85, "asymmetry": 0.06, "isotope": "2H", "quadrupole_coupling_size_MHz": 0.197, "highest_NQR_line_MHz": 0.151}, "H5": {"Vzz_1e21_V_per_m2": 2.81, "asymmetry": 0.04, "isotope": "2H", "quadrupole_coupling_size_MHz": 0.194, "highest_NQR_line_MHz": 0.147}, "H6": {"Vzz_1e21_V_per_m2": 3.28, "asymmetry": 0.12, "isotope": "2H", "quadrupole_coupling_size_MHz": 0.227, "highest_NQR_line_MHz": 0.177}, "H7": {"Vzz_1e21_V_per_m2": 3.35, "asymmetry": 0.16, "isotope": "2H", "quadrupole_coupling_size_MHz": 0.231, "highest_NQR_line_MHz": 0.183}, "C1": {"Vzz_1e21_V_per_m2": 3.27, "asymmetry": 0.08}, "C2": {"Vzz_1e21_V_per_m2": 3.09, "asymmetry": 0.2}, "C3": {"Vzz_1e21_V_per_m2": 2.88, "asymmetry": 0.25}, "C4": {"Vzz_1e21_V_per_m2": 2.1, "asymmetry": 0.52}, "C5": {"Vzz_1e21_V_per_m2": -4.15, "asymmetry": 0.84}, "C6": {"Vzz_1e21_V_per_m2": 1.88, "asymmetry": 0.3}, "C7": {"Vzz_1e21_V_per_m2": 3.72, "asymmetry": 0.34}, "C8": {"Vzz_1e21_V_per_m2": 3.71, "asymmetry": 0.25}, "O1": {"Vzz_1e21_V_per_m2": 9.97, "asymmetry": 0.94, "Vzz_axis": "towards a neighbouring C", "isotope": "17O", "quadrupole_coupling_size_MHz": 6.17, "highest_NQR_line_MHz": 1.65}, "O2": {"Vzz_1e21_V_per_m2": -12.1, "asymmetry": 0.82, "Vzz_axis": "at 84° to the line to its nearest atom, an H", "isotope": "17O", "quadrupole_coupling_size_MHz": 7.51, "highest_NQR_line_MHz": 2.04}, "O3": {"Vzz_1e21_V_per_m2": -10.1, "asymmetry": 0.98, "isotope": "17O", "quadrupole_coupling_size_MHz": 6.27, "highest_NQR_line_MHz": 1.66}, "O4": {"Vzz_1e21_V_per_m2": -14.1, "asymmetry": 0.75, "Vzz_axis": "at 85° to the line to its nearest atom, an H", "isotope": "17O", "quadrupole_coupling_size_MHz": 8.72, "highest_NQR_line_MHz": 2.4}, "O5": {"Vzz_1e21_V_per_m2": -13.8, "asymmetry": 0.53, "Vzz_axis": "at 88° to its shortest bond (to C)", "isotope": "17O", "quadrupole_coupling_size_MHz": 8.55, "highest_NQR_line_MHz": 2.45}, "O6": {"Vzz_1e21_V_per_m2": -12.9, "asymmetry": 0.54, "Vzz_axis": "at 89° to its shortest bond (to C)", "isotope": "17O", "quadrupole_coupling_size_MHz": 7.99, "highest_NQR_line_MHz": 2.28}, "F": {"Vzz_1e21_V_per_m2": 27.6, "asymmetry": 0.18}}}, "structure": {"cell": {"a": 6.788, "b": 7.224, "c": 10.756, "alpha": 103.43, "beta": 94.27, "gamma": 115.89}, "sites": [["Cd", "2i", 0.2407, 0.1957, 0.4473], ["H", "2i", 0.0242, 0.7642, 0.3223], ["H", "2i", 0.1126, 0.3477, 0.2482], ["H", "2i", 0.1713, 0.6873, 0.0691], ["H", "2i", 0.2024, 0.4858, 0.8573], ["H", "2i", 0.2188, 0.0581, 0.1008], ["H", "2i", 0.2698, 0.8425, 0.299], ["H", "2i", 0.3583, 0.5192, 0.306], ["C", "2i", 0.2004, 0.7578, 0.9895], ["C", "2i", 0.2161, 0.6442, 0.8706], ["C", "2i", 0.2272, 0.9648, 0.0086], ["C", "2i", 0.2584, 0.7362, 0.7684], ["C", "2i", 0.2702, 0.0537, 0.9065], ["C", "2i", 0.2857, 0.9453, 0.7859], ["C", "2i", 0.2908, 0.616, 0.6448], ["C", "2i", 0.3221, 0.0534, 0.6799], ["O", "2i", 0.1568, 0.9831, 0.5878], ["O", "2i", 0.1432, 0.8747, 0.2945], ["O", "2i", 0.2025, 0.4128, 0.6194], ["O", "2i", 0.2554, 0.3647, 0.2863], ["O", "2i", 0.4053, 0.721, 0.5754], ["O", "2i", 0.5077, 0.2105, 0.6902], ["F", "2i", 0.2974, 0.2546, 0.9249]], "relaxed_in": "r²SCAN+rVV10", "starting_structure": "a measured one from the Crystallography Open Database"}, "ground_state": {"method": "r²SCAN+rVV10", "program": "dft", "energy_above_hull_meV_per_atom": 173, "magnetic_order": "none"}, "notes_on_the_results": {"notes": ["By Löwdin's projections, O4's p orbital along the axis of Vzz holds 1.95 electrons, and the two across it 1.58 each on average; O5's p orbital along the axis of Vzz holds 1.85 electrons, and the two across it 1.52 each on average; O6's p orbital along the axis of Vzz holds 1.83 electrons, and the two across it 1.50 each on average. These counts move charge from anions to cations, so they compare only between sites with like neighbours, and to about 0.03 electron. In our tests such counts followed large changes of a gradient, but not always those of about 10%.", "Where the asymmetry is near 1, Vzz's sign and axis say little."]}, "run_times": {"this_property": ["r²SCAN+rVV10 single point with electric field gradients (46 atoms, 90 k-points): 25 s on 16 vCPUs (AMD EPYC).", "r²SCAN+rVV10 single point (46 atoms, 90 k-points): 32 s on 16 vCPUs (AMD EPYC).", "Together these used 15 vCPU-minutes."]}}